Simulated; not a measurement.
{"material": "amorphous SiO₂/largely crystalline HfO₂ with an oxide layer of 75% Ge and 25% Pr", "family": "dipole layers between amorphous silica and largely crystalline hafnia", "design": {"dopant": "Ge", "codopant": "Pr", "share": 25}, "added_cations_1e14_per_cm2": {"Ge": 5.44, "Pr": 1.81}, "method": "Learned potentials made this structure. NEP89 quenched the two films, and PET-MAD relaxed them, and then, with every mass set to 25 u, melted the middle of the stack at 5000 K, held it at 3200 K for 4.5 ps, cooled it to 1400 K in 9 ps and then to 100 K, and relaxed it. r²SCAN in our DFT code at 500 eV (PAW, Γ point, dipole correction) then relaxed it for up to 12 steps, towards 0.12 eV/Å. Atoms tagged 0 stayed where the potentials put them, and those tagged 2 moved as one body. The undoped stacks' and crystalline oxides' values were calculated beforehand in our DFT code, with the same PAW files. A threshold shift is the vacuum step of a blank, which is the same stack with a layer of HfO₂, less this stack's. The learned potential is poor for open 4f shells, so it melted La in place of Pr, and only the DFT relaxation tells the two apart. There Pr is trivalent, with its 4f electrons held in the core, so their levels are left out of the gap.", "check_against_measurements": "This method missed its check: for six elements, differences between mean shifts were 0.32 V off, where 0.25 was allowed and predicting no change gives 0.44. That supports a large change's direction, and not its size. The other quantities are unchecked. No measured shift was compared for Ge. No measured shift was compared for Pr.", "limits": "There is no silicon channel, gate metal or fixed charge, and the layer was put at the interface by hand. The potentials have no explicit long-range electrostatics. PET-MAD's energies favour large dipoles more than r²SCAN's do, so it probably exaggerates differences between layers. The slab's free faces can set its gap. The melt's height is fixed by an assumed volume for each oxide, which the added thickness mostly repeats.", "note": "This is one small glass. Its step scatters from glass to glass by 0.6 to 1.2 V, depending on the layer, so only the mean of many is a prediction. A state's shares are as our DFT code divides it among the atoms, and another division would give other shares.", "caution": "Some of these results are doubtful; see the notes after them.", "zero_of_the_shifts": "The blank only adds HfO₂ to HfO₂, which should shift nothing, yet its vacuum step lies 0.26 ± 0.05 V from that of the stack with no layer, for an unknown cause. So the zero of these shifts is unsure by about that much, and those from the blank were mostly more negative than the measured ones. This layer's mean shift is negative from the blank and positive from the stack with no layer, so the calculation doesn't show which way it moves a threshold.", "threshold_shift_of_all_cells_V": {"mean": -0.194, "standard_error": 0.071, "cells": 126, "mean_from_the_stack_with_no_layer": 0.079}, "r2SCAN": {"vacuum_step_hafnia_less_silica_eV": -1.665, "slab_gap_eV": 3.993, "highest_filled_state_shares": {"O": 0.94, "Si": 0.0, "Hf": 0.01, "Pr": 0.02, "Ge": 0.02}, "lowest_empty_state_shares": {"O": 0.55, "Si": 0.0, "Hf": 0.22, "Pr": 0.01, "Ge": 0.22}, "threshold_shift_V": -0.125, "largest_force_left_eV_per_angstrom": 0.401, "dopants": {"Ge": {"effective_coordination_number": 4.04, "oxygen_bond_angstrom": 1.775, "share_of_its_oxygens_on_Si": 0.05, "share_of_its_oxygens_on_Hf": 0.65}, "Pr": {"effective_coordination_number": 4.65, "oxygen_bond_angstrom": 2.386, "share_of_its_oxygens_on_Si": 0.22, "share_of_its_oxygens_on_Hf": 0.56}}, "Si_O_Si_bridges": 48, "oxygens_on_one_Si": 2, "O_O_bonds": 0}, "structure_from_the_learned_potentials": {"cell_angstrom": [10.5, 10.5, 29.0], "elements": "O O Si O Si O Si O O O O Si O Si O O Si O O O O O O Si O O O O Si O O O Si Si Si O O Si O O Si O Si O O Si Si O O Si O Si Si O Si Si O O O O O O O O O O O Si O O Si Si Hf O O Hf O Hf Hf O O O O O O Hf O Hf O O O O O Hf Hf O Hf Hf O O Hf Hf O O Hf Hf Hf O O Hf O Hf O O O O O O Hf Hf O O O Hf O Hf O O O O O O O O O O O O Hf O O O Hf Hf O Pr Ge O O O O O O O O Ge Ge Ge Ge Ge O O O Pr O O O", "tags": "11100011000100101010111111001111011110100100110001010000101110011011010122222211221222221121222212211121121121211122221212121121112111112112112111111111111111111111111", "positions_angstrom": [[7.132, 2.704, 10.314], [3.532, 5.508, 9.875], [0.631, 6.206, 10.792], [10.055, 2.446, 8.904], [4.059, 4.326, 5.954], [10.076, 6.903, 7.746], [3.451, 6.156, 11.351], [8.443, 9.13, 11.961], [9.13, 8.247, 5.867], [6.52, 6.773, 7.709], [8.006, 0.011, 5.799], [4.415, 8.853, 10.535], [5.602, 4.932, 5.888], [1.937, 6.441, 5.646], [1.171, 7.299, 9.705], [5.473, 0.71, 6.536], [6.357, 5.411, 11.903], [7.048, 4.171, 7.941], [7.35, 6.689, 12.136], [9.766, 10.467, 7.652], [8.938, 0.355, 10.08], [5.628, 8.041, 9.872], [3.628, 9.564, 9.304], [3.069, 0.6, 9.317], [4.868, 3.389, 9.232], [9.861, 6.864, 11.582], [3.003, 5.303, 5.108], [2.064, 6.485, 7.271], [8.959, 0.154, 11.673], [7.019, 4.005, 12.601], [2.095, 3.378, 9.248], [4.748, 5.599, 12.222], [3.913, 1.186, 6.38], [8.42, 7.634, 11.315], [6.404, 3.83, 9.389], [4.875, 9.907, 11.672], [1.886, 5.868, 11.81], [9.46, 9.825, 6.162], [6.474, 5.176, 10.298], [7.665, 1.368, 7.994], [1.809, 9.397, 5.903], [8.112, 7.733, 9.716], [6.841, 5.403, 6.885], [6.835, 9.361, 7.912], [0.006, 0.259, 12.183], [0.588, 3.298, 9.85], [6.793, 7.977, 8.768], [0.389, 10.054, 5.378], [3.007, 0.001, 5.671], [4.23, 0.888, 12.011], [3.948, 2.685, 5.662], [3.479, 4.169, 8.977], [1.074, 7.456, 8.107], [0.328, 6.162, 5.341], [9.141, 1.09, 8.668], [9.542, 6.713, 6.219], [3.948, 1.368, 10.422], [3.537, 4.511, 7.435], [5.406, 2.011, 12.321], [4.426, 0.424, 13.96], [0.096, 4.834, 10.088], [3.166, 1.264, 7.826], [1.465, 8.93, 7.466], [0.711, 2.599, 11.31], [3.526, 7.756, 11.309], [2.218, 7.992, 5.141], [8.005, 1.324, 12.328], [6.902, 2.452, 11.911], [8.254, 5.712, 6.106], [1.568, 0.536, 9.994], [6.946, 0.243, 7.042], [1.251, 1.076, 11.523], [9.852, 8.877, 23.455], [2.848, 2.38, 21.886], [8.097, 4.784, 23.881], [8.1, 0.97, 22.366], [9.846, 2.382, 21.883], [4.599, 0.97, 22.369], [4.425, 5.191, 18.499], [7.954, 1.266, 20.339], [2.848, 7.628, 21.869], [1.1, 10.022, 23.887], [8.349, 9.135, 19.82], [8.103, 10.026, 23.887], [9.85, 5.1, 22.067], [6.35, 8.878, 23.459], [6.348, 10.354, 22.077], [1.101, 6.215, 22.349], [6.249, 4.148, 18.233], [9.362, 1.002, 18.396], [4.596, 10.025, 23.892], [0.773, 1.824, 16.93], [9.855, 7.628, 21.867], [2.85, 3.633, 23.467], [6.349, 3.636, 23.463], [8.097, 2.34, 23.838], [2.823, 2.546, 19.762], [9.848, 3.634, 23.465], [9.851, 10.354, 22.071], [6.596, 9.134, 15.27], [4.697, 0.052, 18.543], [8.085, 5.152, 18.372], [4.601, 2.338, 23.843], [6.446, 1.384, 18.341], [6.492, 7.906, 19.666], [1.1, 0.969, 22.365], [9.774, 2.635, 19.785], [6.701, 6.872, 17.899], [1.1, 7.579, 23.825], [10.012, 7.895, 19.748], [1.1, 4.778, 23.883], [1.158, 5.055, 18.434], [4.514, 3.755, 20.063], [3.341, 8.937, 17.85], [6.35, 5.101, 22.061], [8.102, 7.586, 23.82], [6.345, 2.38, 21.882], [2.851, 5.098, 22.069], [2.91, 7.901, 19.718], [8.1, 6.218, 22.347], [1.2, 9.046, 19.611], [4.601, 4.782, 23.883], [8.146, 6.552, 20.1], [2.849, 8.876, 23.457], [0.924, 1.218, 20.082], [5.958, 7.208, 15.87], [1.095, 2.335, 23.84], [4.767, 6.52, 20.074], [1.019, 6.492, 20.222], [6.55, 9.505, 18.286], [6.352, 7.631, 21.868], [6.785, 1.678, 15.021], [2.749, 2.522, 15.2], [2.855, 0.993, 18.41], [2.754, 6.437, 18.377], [8.105, 4.616, 16.409], [4.603, 7.585, 23.82], [4.17, 7.98, 15.306], [6.279, 2.756, 19.836], [2.85, 10.353, 22.073], [9.24, 7.252, 15.355], [4.633, 1.238, 20.228], [4.6, 6.217, 22.348], [0.87, 0.3, 18.185], [4.644, 0.549, 16.406], [9.155, 5.167, 14.462], [2.831, 8.509, 16.208], [1.444, 7.484, 16.035], [1.127, 3.702, 20.002], [10.451, 3.284, 14.44], [2.59, 0.959, 12.461], [4.657, 9.029, 19.933], [10.189, 9.197, 17.527], [1.049, 4.699, 16.427], [4.805, 5.599, 16.564], [3.254, 0.867, 15.259], [1.059, 3.084, 15.742], [10.295, 7.735, 16.584], [7.841, 0.173, 18.892], [5.942, 0.202, 15.091], [9.996, 6.649, 18.041], [2.117, 10.109, 15.709], [2.892, 3.877, 18.186], [6.062, 3.804, 15.675], [6.622, 5.901, 14.615], [9.82, 4.088, 18.389], [8.026, 3.79, 19.998]]}, "structure_after_r2SCAN": {"cell_angstrom": [10.5, 10.5, 29.0], "elements": "O O Si O Si O Si O O O O Si O Si O O Si O O O O O O Si O O O O Si O O O Si Si Si O O Si O O Si O Si O O Si Si O O Si O Si Si O Si Si O O O O O O O O O O O Si O O Si Si Hf O O Hf O Hf Hf O O O O O O Hf O Hf O O O O O Hf Hf O Hf Hf O O Hf Hf O O Hf Hf Hf O O Hf O Hf O O O O O O Hf Hf O O O Hf O Hf O O O O O O O O O O O O Hf O O O Hf Hf O Pr Ge O O O O O O O O Ge Ge Ge Ge Ge O O O Pr O O O", "tags": "11100011000100101010111111001111011110100100110001010000101110011011010122222211221222221121222212211121121121211122221212121121112111112112112111111111111111111111111", "positions_angstrom": [[7.151, 2.724, 10.274], [3.381, 5.595, 9.784], [0.575, 6.216, 10.769], [10.055, 2.446, 8.904], [4.059, 4.326, 5.954], [10.076, 6.903, 7.746], [3.35, 6.172, 11.292], [8.433, 9.116, 11.957], [9.13, 8.247, 5.867], [6.52, 6.773, 7.709], [8.006, 0.011, 5.799], [4.387, 8.82, 10.456], [5.602, 4.932, 5.888], [1.937, 6.441, 5.646], [1.115, 7.334, 9.709], [5.473, 0.71, 6.536], [6.234, 5.461, 12.171], [7.048, 4.171, 7.941], [7.331, 6.718, 12.137], [9.766, 10.467, 7.652], [8.942, 0.34, 10.067], [5.577, 7.982, 9.806], [3.579, 9.542, 9.252], [3.017, 0.571, 9.285], [4.854, 3.475, 9.302], [9.806, 6.827, 11.588], [3.003, 5.303, 5.108], [2.064, 6.485, 7.271], [8.933, 0.13, 11.656], [7.044, 3.902, 12.669], [2.083, 3.378, 9.222], [4.56, 5.504, 12.132], [3.913, 1.186, 6.38], [8.384, 7.628, 11.313], [6.402, 3.928, 9.451], [4.941, 9.919, 11.493], [1.807, 5.892, 11.798], [9.46, 9.825, 6.162], [6.457, 5.164, 10.493], [7.665, 1.368, 7.994], [1.809, 9.397, 5.903], [8.102, 7.745, 9.715], [6.841, 5.403, 6.885], [6.835, 9.361, 7.912], [-0.025, 0.252, 12.169], [0.583, 3.314, 9.825], [6.793, 7.977, 8.768], [0.389, 10.054, 5.378], [3.007, 0.001, 5.671], [4.248, 0.852, 11.922], [3.948, 2.685, 5.662], [3.456, 4.203, 8.979], [1.074, 7.456, 8.107], [0.328, 6.162, 5.341], [9.141, 1.09, 8.668], [9.542, 6.713, 6.219], [3.874, 1.374, 10.382], [3.537, 4.511, 7.435], [5.375, 2.042, 12.226], [4.344, 0.351, 13.642], [0.067, 4.84, 10.061], [3.166, 1.264, 7.826], [1.465, 8.93, 7.466], [0.713, 2.6, 11.274], [3.496, 7.777, 11.298], [2.218, 7.992, 5.141], [7.948, 1.27, 12.289], [6.902, 2.431, 11.851], [8.254, 5.712, 6.106], [1.518, 0.503, 9.96], [6.946, 0.243, 7.042], [1.189, 1.063, 11.471], [9.373, 8.872, 22.947], [2.369, 2.375, 21.379], [7.618, 4.779, 23.374], [7.622, 0.964, 21.859], [9.367, 2.377, 21.376], [4.12, 0.964, 21.862], [3.98, 5.151, 17.944], [7.471, 1.228, 19.838], [2.37, 7.622, 21.362], [0.621, 10.016, 23.379], [7.868, 9.091, 19.336], [7.624, 10.021, 23.38], [9.371, 5.095, 21.56], [5.872, 8.873, 22.951], [5.87, 10.349, 21.57], [0.623, 6.21, 21.842], [5.82, 4.063, 17.705], [8.944, 0.897, 17.952], [4.118, 10.02, 23.385], [0.365, 1.742, 16.521], [9.376, 7.623, 21.36], [2.372, 3.628, 22.96], [5.87, 3.631, 22.955], [7.619, 2.335, 23.331], [2.355, 2.579, 19.274], [9.369, 3.629, 22.958], [9.372, 10.349, 21.564], [6.233, 8.92, 14.986], [4.187, 0.026, 18.085], [7.632, 5.105, 17.909], [4.122, 2.333, 23.336], [5.973, 1.316, 17.858], [5.988, 7.851, 19.172], [0.621, 0.964, 21.858], [9.32, 2.585, 19.269], [6.176, 6.8, 17.401], [0.621, 7.574, 23.318], [9.52, 7.871, 19.237], [0.621, 4.773, 23.376], [0.68, 5.03, 17.91], [4.062, 3.751, 19.529], [2.432, 9.092, 17.392], [5.871, 5.096, 21.554], [7.624, 7.58, 23.313], [5.866, 2.375, 21.375], [2.373, 5.093, 21.562], [2.349, 7.844, 19.213], [7.622, 6.213, 21.84], [0.668, 9.038, 19.32], [4.122, 4.777, 23.376], [7.658, 6.512, 19.592], [2.371, 8.871, 22.95], [0.492, 1.22, 19.618], [5.568, 6.996, 15.36], [0.617, 2.33, 23.332], [4.286, 6.467, 19.564], [0.571, 6.464, 19.682], [6.054, 9.455, 17.846], [5.873, 7.626, 21.361], [6.566, 1.445, 14.953], [2.461, 2.425, 14.859], [2.419, 1.042, 17.965], [2.319, 6.432, 17.806], [7.661, 4.669, 15.891], [4.124, 7.579, 23.313], [3.78, 7.881, 15.106], [5.813, 2.71, 19.327], [2.371, 10.347, 21.566], [8.727, 7.212, 14.882], [4.183, 1.228, 19.743], [4.121, 6.212, 21.841], [0.502, 0.205, 17.778], [4.173, 0.356, 15.987], [9.006, 5.051, 14.06], [2.296, 8.482, 15.71], [0.941, 7.421, 15.479], [0.643, 3.701, 19.486], [10.168, 3.074, 13.958], [2.538, 0.928, 12.411], [4.106, 8.944, 19.351], [9.814, 9.095, 17.123], [0.546, 4.602, 15.898], [4.428, 5.394, 15.982], [2.907, 0.763, 14.639], [0.725, 2.939, 15.3], [9.805, 7.697, 16.079], [7.377, 0.126, 18.403], [5.658, 0.024, 14.926], [9.524, 6.583, 17.533], [1.748, 9.993, 14.911], [2.416, 3.879, 17.673], [5.79, 3.597, 15.205], [6.155, 5.733, 13.914], [9.346, 4.028, 17.867], [7.569, 3.742, 19.502]]}, "notes_on_the_results": {"known_limit": "Where our DFT code holds a lanthanide's 4f shell in the core, it uses pslibrary's PAW files with an added f projector. That projector was set by agreement with VASP, so a repeat in VASP isn't wholly independent. "}, "run_times": ["melt and quench of 2 cells with the learned potential PET-MAD, 64 runs (167 atoms): 2,354 to 7,652 s each on 4 vCPUs (AMD EPYC, Intel Xeon).", "r²SCAN relaxation in our DFT code, 128 runs (167 atoms): 115 to 1,089 s each on 16 vCPUs (AMD EPYC, Intel Xeon).", "HSE06 single point in our DFT code, 4 runs (167 atoms): 449 to 905 s each on 16 vCPUs (AMD EPYC, Intel Xeon)."]}